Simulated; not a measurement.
{"formula": "CuFeO2", "space_group": "R-3m", "property": "relaxed structure and ground state", "method": {"name": "r²SCANh", "program": "dft", "in_general": "The crystal is relaxed with density functional theory in a plane-wave PAW code, using r²SCANh, a hybrid of r²SCAN with a tenth of exact exchange, with spin. DFT starts from a learned potential's guess (PET-MAD or PET-OMat) where that lies near the starting structure, and from the starting structure too where the guess goes far. A few collinear magnetic orders are tried wherever a moment survives, and the relaxation keeps the starting symmetry unless such an order lowers it. All this is at 0 K, for perfectly ordered crystals, without zero-point energy, spin–orbit coupling, a Hubbard U or long-range dispersion forces. Here r²SCAN relaxes each crystal first and searches its magnetic orders. r²SCANh then relaxes it again on a coarser k-mesh, and its energy is corrected to the usual mesh by the change that r²SCAN shows between the two. That leaves an error of about 2 meV per atom in an insulator, and up to 20 in a metal. Where both functionals give a crystal no moments and a gap of over 0.15 eV, and r²SCAN shows that the coarser mesh displaces its structure, that is corrected in the same way."}, "values": {"volume_Å3_per_atom": 11.3, "density_g_per_cm3": 5.56, "formation_energy_eV_per_atom": -1.332, "band_gap_eV": 1.57, "least_direct_gap_eV": 1.7, "magnetic_order": "antiferromagnetic", "net_spin_moment_μB_per_formula_unit": 0.0, "largest_atomic_spin_moment_μB": 3.99}, "structure": {"cell": {"a": 3.029, "c": 17.066}, "sites": [["Cu", "3a", 0, 0, 0], ["Fe", "3b", 0, 0, 0.5], ["O", "6c", 0, 0, 0.1071]], "relaxed_in": "r²SCANh", "starting_structure": "a measured one from the Crystallography Open Database", "before_relaxation": {"space_group": "R-3m", "cell": {"a": 3.035, "c": 17.166}, "sites": [["Cu", "3a", 0, 0, 0], ["Fe", "3b", 0, 0, 0.5], ["O", "6c", 0, 0, 0.104]]}}, "measured": ["Measured at an unlisted temperature: a = 3.035 Å and c = 17.166 Å (Solid State Sciences 5, 1239, 2003; COD 1533117). The relaxed volume is 1.0% smaller. In the measured cell, the relaxed fractional coordinates put every atom within 0.06 Å of its measured place."], "notes_on_the_results": {"notes": ["Relaxed CuFeO₂: space group R-3m, 4 atoms in the primitive cell, 11.30 Å³ per atom, 5.56 g/cm³", "Neighbours: Cu has 2 O at 1.83 Å (180° apart). Fe has 6 O at 2.02 Å [FeO₆ octahedron, angles 83 to 97°]. O has 1 Cu at 1.83 Å and 3 Fe at 2.02 Å. The shortest Cu–Cu distance is 3.03 Å, Fe–Fe 3.03 Å and Cu–Fe 3.34 Å.", "Formation energy: −1.332 eV per atom, from fcc Cu (space group Fm-3m), ferromagnetic bcc Fe (space group Im-3m) and O₂ molecules.", "Magnetism: antiferromagnetic, with no net moment. Spins are opposed in 2/3 of the Fe–Fe pairs at 3.03 Å. The moments within atomic spheres, whose radii are about 0.4 of each atom's shortest bond and so grow with it, are Fe ±3.99, O ±0.09 μB. r²SCAN searched the magnetic orders from 11 collinear starts, and its best with opposed spins was then relaxed in r²SCANh too. In r²SCANh that lies 0.5 meV per Fe above parallel spins, which is too little to rank them. In r²SCAN itself, the best order with opposed spins lies 34 meV per Fe below parallel spins.", "This order strains the crystal by up to 0.4% and shifts atoms by up to 0.01 Å, which is averaged out in the structure above.", "r²SCAN had relaxed the crystal to 11.32 Å³ per atom.", "Band gap (r²SCANh): 1.57 eV, indirect. The least direct gap is 1.70 eV. That is in the zone of the magnetic cell, which is 4 times as large as the crystal's primitive cell and folds its bands. On this structure r²SCAN's gap is 0.67 eV, and its least direct gap is 0.78 eV."]}, "run_times": {"this_calculation": ["r²SCAN single point, 16 runs: from 1 s (4 atoms, 256 k-points, light settings) to 81 s (16 atoms, 64 k-points, spin-polarised) on 4 vCPUs, summing to 4.8 min.", "r²SCAN single point, 4 runs (spin-polarised): from 8 s (8 atoms, 432 k-points) to 25 s (16 atoms, 216 k-points) on 16 vCPUs (AMD EPYC), summing to 62 s.", "r²SCAN relaxation (4 atoms, 400 k-points, spin-polarised, 5 steps): 21 s on 4 vCPUs (AMD EPYC).", "r²SCAN relaxation, 2 runs (spin-polarised, 7 steps): 19 s (8 atoms, 200 k-points) and 61 s (16 atoms, 120 k-points) on 16 vCPUs (AMD EPYC).", "r²SCANh single point, 5 runs (spin-polarised): from 21 s (4 atoms, 256 k-points) to 3.4 min (16 atoms, 64 k-points) on 16 vCPUs, summing to 8.4 min.", "PBEsol+U single point, 2 runs (spin-polarised): 2 s (4 atoms, 50 k-points) and 7 s (16 atoms, 16 k-points) on 4 vCPUs (AMD EPYC).", "r²SCANh relaxation, 2 runs (spin-polarised, 5 steps): 7.8 min (16 atoms, 64 k-points) and 8.5 min (4 atoms, 256 k-points) on 16 vCPUs (AMD EPYC).", "r²SCAN single point with band energies, 2 runs (16 atoms, 216 k-points, spin-polarised): 26 s (bands at 32 k-points) and 43 s (bands at 191 k-points) on 16 vCPUs (AMD EPYC).", "r²SCANh single point with band energies (16 atoms, 48 k-points, bands at 5 k-points, spin-polarised): 2.4 min on 16 vCPUs (AMD EPYC).", "Together these used 8.5 vCPU-hours."]}}